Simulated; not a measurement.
{"formula": "TiWC", "space_group": "P2_1/c", "property": "electric field gradients and quadrupole couplings", "method": {"name": "r²SCAN", "program": "dft", "known_error": "In our tests on 74 crystals, 83 quadrupole couplings of various elements lay typically 10% from the measured ones, and within 25% four times in five, though small ones can be far off."}, "notes": ["The gradients are for atoms at rest. Vzz is the tensor's principal value of largest size. A coupling is the size of eQVzz/h, for the isotope's tabulated quadrupole moment Q (Stone, IAEA, INDC(NDS)-0833, 2021).", "Spin–orbit coupling is left out, which can move the gradients at and beside W. In our tests it moved some heavy elements' by next to nothing, and Bi's in Bi₂Se₃ by over half.", "We haven't compared a gradient at W with measurement, so the known error doesn't cover it."], "caution": "Some of these results are doubtful; see the notes after them.", "structure": {"cell": {"a": 4.754, "b": 6.023, "c": 5.237, "beta": 90.5}, "sites": [["Ti", "4e", 0.2421, 0.1258, 0.0831], ["W", "4e", 0.2512, 0.6231, 0.0821], ["C", "4e", 0.4992, 0.1259, 0.7497]], "relaxed_in": "r²SCAN", "starting_structure": "a calculated one from the Alexandria database"}, "values": {"sites": {"Ti": {"Vzz_1e21_V_per_m2": -1.35, "asymmetry": 0.91, "Vzz_axis": "at 64° to its shortest bond (to C)", "isotope": "49Ti", "quadrupole_coupling_size_MHz": 8.06, "highest_NQR_line_MHz": 1.57}, "W": {"Vzz_1e21_V_per_m2": -10.5, "asymmetry": 0.46}, "C": {"Vzz_1e21_V_per_m2": 0.21, "asymmetry": 0.37}}}, "ground_state": {"method": "r²SCAN", "program": "dft", "energy_above_hull_meV_per_atom": 140, "magnetic_order": "none"}, "notes_on_the_results": {"notes": ["At W and C, a coarser mesh of k-points may change the gradient by up to a quarter, or by 0.04 × 10²¹ V/m² where it is small.", "Where the asymmetry is near 1, Vzz's sign and axis say little."]}, "run_times": {"this_property": ["r²SCAN single point with electric field gradients, 2 runs (12 atoms): 12 s (588 k-points) and 14 s (1,176 k-points) on 16 vCPUs."]}}